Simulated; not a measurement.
{"formula": "AgSnO(AsO4)", "space_group": "C2/c", "property": "point defect", "of": {"defect": "interstitial H"}, "method": {"name": "r²SCAN supercell at one k-point, searched from several starting structures in PBEsol, corrected for its size, and set against HSE06's band edges", "program": "VASP 6.6.1, with our DFT code for the band edges and the permittivity, and pydefect 0.10.1 for the correction", "known_error": "Hydrogen's levels were 0.07 eV from measured ones on average in eight semiconductors; formation energies were 0.5 eV off for Schottky and Frenkel pairs, nearly all in halides, and a like calculation of neutral oxygen vacancies was 0.8 eV off."}, "notes": ["Charges from +1 to −1 were calculated, in a supercell of 80 atoms whose images lie 10.4 Å apart. There, at one mean-value k-point, away from Γ, VASP relaxed eleven defect structures with PBEsol, and then, with r²SCAN, the best at each charge that the defect held. A relaxation stops, often at its first step in the second functional, once it is predicted to gain under 4 meV more in the first or 8 meV in the second, and that gain is counted. One that runs out of steps may have up to 50 meV left. The size correction (after Kumagai and Oba) uses a static permittivity of 9.2 to 11.6 by axis.", "Only its likeliest places were calculated, so a lower one may have been missed. Only the nearest neighbours are listed, so longer bonds may be left out.", "The remaining notes are on the crystal's structure and ground state.", "r²SCAN puts Cu's and Ag's filled d levels too high, so such a compound's gap is typically 0.8 to 1.5 eV too narrow, and can close."], "values": {"host_band_gap_eV": 2.3, "stable_charges": [1, 0], "transition_levels": [{"charges": "+1/0", "above_valence_band_eV": 2.25, "below_conduction_band_eV": 0.04, "kind": "shallow donor"}], "formation_energy_with_fermi_level_at_valence_band_top_eV": {"+1": -0.66, "0": 1.59}, "formation_energy_with_fermi_level_in_mid_gap_eV": 0.49, "growth_for_these_energies": {"chemical_potentials_from_elements_at_0_K_eV": {"H": -1.2}, "in_equilibrium_with": ["elemental Ag", "solid SnO₂ from the Materials Project", "solid SnAs₂O₇ (structure by analogy)", "solid Ag₃AsO₄ (structure by analogy)", "solid Sn(AsO₄)(OH) (structure by analogy)"]}}, "structure": {"cell": {"a": 6.998, "b": 9.05, "c": 7.32, "beta": 114.95}, "sites": [["Ag", "4e", 0, 0.3321, 0.25], ["Sn", "4a", 0, 0, 0], ["As", "4e", 0, 0.6819, 0.25], ["O", "4e", 0, 0.0788, 0.25], ["O", "8f", 0.1032, 0.2114, 0.6235], ["O", "8f", 0.1838, 0.4315, 0.9159]], "relaxed_in": "r²SCAN", "starting_structure": "a calculated one from the Alexandria database"}, "ground_state": {"method": "r²SCAN", "program": "our DFT code", "energy_above_hull_meV_per_atom": 2, "magnetic_order": "none"}, "notes_on_the_results": {"notes": ["Aligned by the mean electrostatic potential, HSE06's valence-band top lies 0.92 eV below r²SCAN's, and its conduction-band bottom 0.35 eV above r²SCAN's, whose gap is 1.02 eV with the supercell's settings. These values leave out spin–orbit coupling, which narrows the ground state's gap by 0.05 eV. Unless it is said below, a deep level stays put while those edges move, so its depth changes by that edge's shift.", "The level (+1/0) is shallow: no deeper state of its electron was found by a search that began in PBEsol, and a hydrogen-like model with a calculated band mass of 0.32 free-electron masses binds it by roughly 0.043 eV.", "At a charge of +1, it has 1 O at 1.00 Å.", "By these energies the crystal can't form from O₂ at 1000 K and 1 bar (−1.10 eV for O), so, of the growths that its competing phases allow, the one that needs the least of that gas is taken, whether or not it is the best. These energies put the crystal 2 meV per atom above its competing phases of other formulas, which is within the functional's error, so it is taken as level with them, which narrows the chemical potentials' range or fixes them. From H₂ gas at 1000 K and 1 bar, whatever else that would form, H⁺ costs −1.15 eV with the Fermi level at the valence-band top.", "Steam and hydrogen's other gaseous compounds are counted only as solids at 0 K, so in a crystal that hydrogen reduces easily the true formation energy is higher. With the Fermi level less than 0.66 eV above the valence-band top its energy is below zero, so it would form until it had pushed the Fermi level back."]}, "run_times": {"this_property": ["Our DFT code, r²SCAN single point (16 atoms, 45 k-points): 6 s on 4 vCPUs (AMD EPYC).", "Our DFT code, HSE06 single point with band energies (16 atoms, 84 k-points, bands at 2 k-points): 1.9 min on 16 vCPUs (AMD EPYC).", "Our DFT code, r²SCAN single point with band energies (16 atoms, 100 k-points, bands at 4 k-points): 13 s on 4 vCPUs (AMD EPYC).", "Our DFT code, r²SCAN DFPT Γ-point phonons, permittivity and Born charges with their ground state (16 atoms, 120 k-points, further k-points of its own for the field's response): 1.8 min on 16 vCPUs (AMD EPYC).", "pydefect, finite-size charge corrections, 13 runs: 1 to 3 s each on 4 vCPUs (AMD EPYC), summing to 27 s.", "Its runs, timed or not, include those on the perfect crystal, and any on an element, but not those behind its hull of competing phases."]}}